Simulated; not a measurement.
{"formula": "Pt3Al", "space_group": "I4/mcm", "property": "optical response and colour of a metal", "method": {"name": "r²SCAN", "program": "dft", "known_error": "In our tests on 21 metals, its reflectance near 633 nm missed the measured one by 4 percentage points in the median, but by 19 to 28 in copper, TiN and AuAl₂, and in an earlier test by 38 in VN."}, "notes": ["The spectrum is that of independent particles, without local fields or spin–orbit coupling. The free electrons' damping isn't calculated, but taken as 0.1 eV. The transitions between bands are smeared by 0.1 eV, and their lifetimes, which would smooth peaks and dips, are left out.", "A reflectance is a flat surface's at normal incidence, and the colour is that of its mirror reflection in daylight. They and ε are means over polarisations. The film is free-standing and has that mean ε, and the sunlight is AM1.5G. The sphere is far smaller than the wavelength, and a value for a range is a mean over photon energy.", "The lowest plasmon is taken as the first energy at which ε₁ rises through zero with an ε₂ under 2, or under 5 if that zero is sharp. The strongest peak of energy loss can lie far higher. Over 8 eV ε₁ often grazes zero, so the plasmon can be many eV wide, and another zero could have counted. Its energy hasn't been tested against measurement."], "structure": {"cell": {"a": 5.469, "c": 7.894}, "sites": [["Pt", "4a", 0, 0, 0.25], ["Pt", "8h", 0.209, 0.709, 0], ["Al", "4b", 0, 0.5, 0.25]], "relaxed_in": "r²SCAN", "starting_structure": "a calculated one from the Materials Project"}, "values": {"unscreened_plasma_energy_of_free_electrons_eV": 4.39, "least_unscreened_plasma_energy_over_polarisations_eV": 3.97, "polarisation_of_plasmon_and_onset": "across c", "lowest_plasmon_eV": 17.85, "interband_onset_eV": null, "reflectance_percent": {"450 nm": 64, "550 nm": 60, "633 nm": 55, "650 nm": 54}, "permittivity_at_633_nm": {"ε1": 11, "ε2": 29}, "interband_ε2": {"0.5 eV": 29, "0.75 eV": 77, "1 eV": 36, "1.25 eV": 22, "1.5 eV": 20, "2 eV": 30, "3 eV": 16, "5 eV": 6.8}, "colour_CIELAB": {"L*": 81, "a*": -1, "b*": -4, "C*": 4}, "sunlight_absorbed_by_an_opaque_piece_percent": 40, "daylight_through_a_10_nm_film_percent": 13, "width_of_hyperbolic_range_eV": 0.0, "absorption_of_a_small_sphere_in_water_um2_per_um3": {"400 to 700 nm": 10, "700 to 1350 nm": 5.1}, "mean_interband_ε2_from_800_to_2500_nm": 38}, "ground_state": {"method": "r²SCAN", "program": "dft", "energy_above_hull_meV_per_atom": 0, "magnetic_order": "none"}, "notes_on_the_results": {"notes": ["The free electrons' plasma energy is 4.39 eV (4.6 across c and 4.0 along c). The plasmon is given for light polarised across c, where the crystal conducts best. That polarisation's ε₁ first rises through zero at 0.59 eV, but with an ε₂ of 48 that is too damped to count as a plasmon. The lowest zero that is sharp, or has little loss, is the plasmon at 17.85 eV.", "Up to 8 eV, the mean ε₂ of the transitions between bands has local peaks of 79 at 0.8 eV and 33 at 2.2 eV. For light polarised across c, the ε₂ of the transitions between bands is already over 1 at 0.3 eV, the lowest energy that is looked at, so no onset is given. A clear window, in which it stays under 1 just above the plasmon, is looked for only where the plasmon lies under 5 eV.", "At 633 nm, depending on the polarisation, it reflects 54% across c and 57% along c, a contrast of 3 points.", "Between 0.5 and 5 eV, a small sphere of it in water absorbs with its most prominent peak at 1.40 eV, where its cross-section for each volume is 6.7 μm² per μm³ and ε is 2.2 + 20i for the polarisation that absorbs most. By 5 eV that cross-section has risen further, to 67. The sphere's plasmon needs ε₁ near −3.5 and a small ε₂.", "From 7.55 eV to 7.85 eV, ε₁ is negative for one polarisation and positive for another, and that is the widest of several such stretches. But to count as hyperbolic it has to be larger in size than ε₂ in both, and no such range is 0.05 eV wide. Within that stretch it comes nearest at 7.66 eV, where ε is 0.25 + 5.9i across c and −0.24 + 5.7i along c."]}, "run_times": {"this_property": ["r²SCAN single point with independent-particle optics (8 atoms, 8×8×8 k-mesh, 67 empty bands): 5.5 min on 4 vCPUs (AMD EPYC)."]}}